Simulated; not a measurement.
{"formula": "IrSbTe", "space_group": "P2_13", "property": "lattice thermal conductivity", "of": {"temperature_K": 600}, "method": {"name": "the phonons' Boltzmann equation with three-phonon, four-phonon and isotope scattering, and wave-like tunnelling between branches, on forces from r²SCAN", "program": "The DFT code, phono3py 4.13 and FourPhonon 1.3, with our own scripts for the force constants", "known_error": "In our test of r²SCAN near 300 K on 44 crystals that are bonded in three dimensions, it lay typically 13% above single crystals' measured values and 50% above polycrystals', and one in ten was off by a factor of 2."}, "notes": ["The crystal is taken as perfectly ordered, and any mixing of its elements on one kind of site, as in a solid solution, would usually lower the conductivity, and greatly if their masses differ widely.", "The conductivity is a mean over directions, for the perfect lattice as it is at 0 K, whether or not that survives to this temperature.", "The force constants were fitted to the forces in 90 randomly displaced supercells, with Born charges found by perturbation theory with r²SCAN.", "The strongest bonds set the cubic forces' share, which says little of a loosely held atom.", "The carriers' medians are weighted by the heat that each mode carries, and that of the free path needn't be the product of the other two. These medians follow whichever modes still carry the heat, so more scattering can raise them.", "Branches are counted from the lowest at each wavevector.", "The phonons' mesh has 729 wavevectors, and a listed mode's share of the heat is that of all its equivalent wavevectors together. The modes nearest Γ also stand for the longer waves that the mesh misses, so their shares, and those of the lowest frequencies, depend on the mesh.", "Tunnelling between branches is in the conductivity, and is left out of the shares of the heat and of the medians.", "The grains' walls are taken to scatter every phonon.", "Wavevectors q are in the reciprocal axes of the conventional cell.", "The values leave out spin–orbit coupling."], "caution": "The crystal's structure or ground state is in some doubt; see the notes after the results.", "values": {"conductivity_W_per_m_K": 8.6, "isotopically_pure_conductivity_W_per_m_K": 8.7, "conductivity_in_100_nm_grains_W_per_m_K": 5.6, "frequency_below_which_heat_is_carried_in_100_nm_grains_cm-1": {"50%": 78, "90%": 133}, "percent_of_heat_by_the_lowest_three_branches_in_100_nm_grains": 56, "lattice_thermal_diffusivity_mm2_per_s": 4.7, "isochoric_heat_capacity_MJ_per_m3_K": 1.83, "heat_carriers": {"median_free_path_nm": 36, "median_speed_km_per_s": 2.4, "median_lifetime_ps": 16, "percent_of_heat_capacity_that_carries_half_the_heat": 2.7}, "frequency_below_which_heat_is_carried_cm-1": {"50%": 65, "90%": 129}, "percent_of_heat_by_frequency_cm-1": {"0 to 20": 3, "20 to 40": 22, "40 to 60": 16, "60 to 80": 21, "80 to 100": 12, "100 to 120": 10, "120 to 140": 10, "over 140": 4}, "percent_of_heat_by_branch": {"1": 24, "2": 22, "3": 21, "4": 5, "5": 4, "6": 2, "7 to 36": 21}, "modes_that_carry_the_most_heat": [{"branch": 3, "at": "q = (1/9, 1/9, 0)", "equivalent_wavevectors": 12, "frequency_cm-1": 38, "speed_km_per_s": 4.5, "lifetime_ps": 45, "percent_of_heat": 4.4}, {"branch": 3, "at": "q = (1/9, 0, 0)", "equivalent_wavevectors": 6, "frequency_cm-1": 29, "speed_km_per_s": 4.9, "lifetime_ps": 64, "percent_of_heat": 4.3}, {"branch": 2, "at": "q = (1/9, 1/9, 0)", "equivalent_wavevectors": 12, "frequency_cm-1": 25, "speed_km_per_s": 3.0, "lifetime_ps": 58, "percent_of_heat": 2.6}, {"branch": 1, "at": "q = (1/9, 1/9, 0)", "equivalent_wavevectors": 12, "frequency_cm-1": 21, "speed_km_per_s": 2.6, "lifetime_ps": 67, "percent_of_heat": 2.2}, {"branch": 3, "at": "q = (1/9, 1/9, 1/9)", "equivalent_wavevectors": 8, "frequency_cm-1": 46, "speed_km_per_s": 4.4, "lifetime_ps": 35, "percent_of_heat": 1.9}, {"branch": 3, "at": "q = (2/9, 1/9, 1/9)", "equivalent_wavevectors": 24, "frequency_cm-1": 64, "speed_km_per_s": 4.1, "lifetime_ps": 16, "percent_of_heat": 1.9}, {"branch": 1, "at": "q = (1/9, 0, 0)", "equivalent_wavevectors": 6, "frequency_cm-1": 15, "speed_km_per_s": 2.6, "lifetime_ps": 94, "percent_of_heat": 1.8}, {"branch": 2, "at": "q = (1/9, 0, 0)", "equivalent_wavevectors": 6, "frequency_cm-1": 15, "speed_km_per_s": 2.6, "lifetime_ps": 90, "percent_of_heat": 1.7}], "heat_capacity_weighted_anharmonic_linewidth_percent_of_frequency": 0.44, "cubic_forces_at_classical_thermal_displacements_percent_of_harmonic": 17, "four_phonon_percent_of_heat_carrying_phonons_scattering": 8, "tunnelling_percent_of_conductivity": 1}, "structure": {"cell": {"a": 6.448}, "sites": [["Ir", "4a", 0.0021, 0.0021, 0.0021], ["Sb", "4a", 0.6268, 0.6268, 0.6268], ["Te", "4a", 0.3749, 0.3749, 0.3749]], "relaxed_in": "r²SCAN", "starting_structure": "a calculated one from the Materials Project"}, "ground_state": {"method": "r²SCAN", "program": "dft", "energy_above_hull_meV_per_atom": 0, "magnetic_order": "none"}, "notes_on_the_results": {"notes": ["The conductivity would be 11% higher without four-phonon scattering, and unchanged in the relaxation-time approximation.", "Our own correction for the longest sound waves, which phono3py's mesh samples poorly, gives 8% of the conductivity.", "By the fitted force constants, the lowest optical mode at Γ is 94 cm⁻¹, with 42% of its kinetic energy on Ir, 30% on Te and 29% on Sb; and the lowest mode of the waves that double the cell, at X, is 63 cm⁻¹, moving the atoms mostly across the wavevector, with 42% of its kinetic energy on Ir, 30% on Sb and 29% on Te.", "A separate calculation of its harmonic spectrum, by frozen waves, found no imaginary mode at its own wavevectors.", "The remaining notes are on the crystal's structure and ground state.", "Without spin–orbit coupling, a narrow gap in r²SCAN of a compound of Sb, Te, Hg or Tl can be too wide as well as too narrow."]}, "run_times": {"this_property": ["Drawing of randomly displaced supercells: 1 s on 4 vCPUs (Intel Xeon).", "r²SCAN single point, 70 runs: from 11 s (48 atoms, 6 k-points) to 42 s (60 atoms, 12 k-points) on 16 vCPUs (AMD EPYC), summing to 26 min.", "r²SCAN single point, 24 runs: from 27 s (36 atoms, 2×2×2 k-mesh) to 38 s (36 atoms, 9 k-points) on 4 vCPUs (AMD EPYC), summing to 13 min.", "r²SCAN DFPT permittivity and Born charges with their ground state (12 atoms, 5×5×5 k-mesh, further k-points of its own for the field's response): 26 s on 16 vCPUs (AMD EPYC).", "phono3py and FourPhonon, phonon Boltzmann transport with three-phonon scattering and randomly sampled four-phonon processes, after a fit of force constants to given forces (12 atoms, 729 three-phonon q-points): 1.7 min on 16 vCPUs (AMD EPYC).", "Together these used 8.5 vCPU-hours."]}}